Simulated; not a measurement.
{"formula": "Cu2ZnSiS4", "space_group": "Pmn2_1", "property": "core-level binding energy in X-ray photoemission", "of": {"line": "S 2p3/2"}, "method": {"name": "HSE06 without the valence electrons' spin–orbit coupling, with a core electron taken out of one atom in a supercell of 32 atoms, and the valence electrons relaxed (ΔSCF)", "program": "dft", "known_error": "In our tests without moments, this calculation in HSE06 missed 25 measured lines of B to Ti by 0.45 eV on average, mostly on the low side."}, "notes": ["The hole leaves the supercell charged. The DFT code adds 0.37 eV for its periodic images, with the electrons' permittivity of 6.4 to 6.9 that it gives in r²SCAN.", "Counted from the valence band's top, an energy tells as much of that top as of the atom's charge, and a spectrum that is counted from the Fermi level would lie higher.", "The sites of S are numbered as the structure lists them, and a value without a site is the mean over its atoms.", "The energies are the calculation's own, with no measured line to set their scale. In the supercell, the DFT code's search for a lower state of the electrons was off. Satellites, vibrations and surfaces are left out.", "The remaining notes are on the crystal's structure and ground state.", "r²SCAN puts Cu's and Ag's filled d levels too high, so such a compound's gap is typically 0.6 to 1.1 eV too narrow, and can close."], "structure": {"cell": {"a": 7.311, "b": 6.411, "c": 6.116}, "sites": [["Cu", "4b", 0.248, 0.1718, 0], ["Zn", "2a", 0, 0.3482, 0.4907], ["Si", "2a", 0, 0.6703, 0.9897], ["S", "2a", 0, 0.3554, 0.8739], ["S", "2a", 0, 0.6803, 0.3405], ["S", "4b", 0.2371, 0.8341, 0.8712]], "relaxed_in": "r²SCAN", "starting_structure": "a measured one from the Crystallography Open Database"}, "values": {"binding_energy_from_the_valence_band_top_eV": 161.57, "binding_energy_from_the_valence_band_top_by_site_eV": {"S1": 161.56, "S2": 161.51, "S3": 161.6}, "counted_from": "the valence band's top"}, "ground_state": {"method": "r²SCAN", "program": "dft", "energy_above_hull_meV_per_atom": 0, "magnetic_order": "none"}, "notes_on_the_results": {"notes": ["The same calculation in plain r²SCAN gives a mean of 164.28 eV. Part of that difference is the core's own, and alike in all of the element's crystals."]}, "run_times": {"this_property": ["HSE06 single point (16 atoms, 32 k-points): 66 s on 16 vCPUs (AMD EPYC).", "r²SCAN DFPT permittivity and Born charges with their ground state (16 atoms, 72 k-points, 8×8×8 k-mesh for the field's response in a reduced basis): 2.3 min on 16 vCPUs (AMD EPYC).", "pydefect, image-charge correction: 1 s on 4 vCPUs (AMD EPYC).", "HSE06 ΔSCF core-level binding energy from a ground state and a spin-polarised core-hole run, 2 runs (32 atoms, 16 k-points): 10 to 11 min each on 16 vCPUs (AMD EPYC).", "HSE06 ΔSCF core-level binding energy from a ground state and a spin-polarised core-hole run (32 atoms, 16 k-points): 7.8 min on 32 vCPUs (AMD EPYC).", "r²SCAN single point (16 atoms, 32 k-points): 7 s on 4 vCPUs (AMD EPYC).", "r²SCAN ΔSCF core-level binding energy from a ground state and a spin-polarised core-hole run, 3 runs (32 atoms, 16 k-points): 28 to 32 s each on 16 vCPUs (AMD EPYC), summing to 89 s.", "Together these used 11 vCPU-hours."]}}